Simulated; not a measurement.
{"title": "SiH₂(g) + CH₃* → CH₂(SiH₃)*, at a surface Si atom on otherwise H-covered 3C-SiC(001)-2×1", "sort": "insertion in a surface bond", "process": "epitaxy on 3C-SiC from the vapour, or its doping, pretreatment or contamination", "equation": "SiH₂(g) + CH₃* → CH₂(SiH₃)*", "surface": "H-covered 3C-SiC(001)-2×1: rows of dimers, eight to a cell, on the face that ends in Si. Each dangling bond bears H, except at the reacting site. The site is the two atoms of one dimer (Si and Si), of which the first bears CH₃ and the second H. The step takes place at the first of those two atoms. In the equation, * marks a group on the surface.", "molecules": ["silylene"], "series": [{"series": "insertion in a surface bond, as the reaction changes (crystal: 3C-SiC; face: (001)-2×1; cover of the other sites: H; other atom's group: H; at a surface Si atom)", "what_changes": "the reaction", "here": "SiH₂(g) + CH₃* → CH₂(SiH₃)*"}], "method": {"slab": "The slab has 7 atomic layers, and was built at the bulk's r²SCAN+rVV10 lattice constants. Its lowest two layers are held, as is the underside's ending of H on dimers. The top's reconstruction and cover were chosen, and weren't tested against others. For this record DFT relaxed all but the 48 held atoms of the slab's 147 (Si₆₄C₄₉H₃₄), in a periodic cell of 12.31 by 12.31 Å at 90° (1.52 nm²) that is 25 Å high.", "dft": "Plane-wave PAW DFT in our DFT code, with a cutoff of 510 eV (around which the plane waves fade out), a 2×2 mesh of k-points shifted from Γ by 0.5 and 0.5 of a step, Gaussian smearing of 0.02 eV and a dipole correction. Each gas is one molecule in a box, at the same cutoff. Structures were converged on r²SCAN+rVV10's own forces, to 0.03 eV/Å unless a doubt says otherwise, by our optimiser, in which a learned potential only chooses the next point. Each energy is then a single point with a search for lower electronic states, magnetic ones included. The values in HSE06-D3(BJ), rev-vdW-DF2, RPBE and ωB97M-V are such single points on r²SCAN+rVV10's structures, and not those methods' own minima or saddles. RPBE has no dispersion term, so can put a state that dispersion binds, as it does a large adsorbed molecule, far too high.", "search": "Paths were searched with the potential PET-MAD (PET-MAD-S 1.6, learned from r²SCAN without spin), with D3(BJ) added. From 3 choices of reacting atoms it relaxed 144 poses with the bonds half made, tried to climb from 22 of them to saddles, and drove the bonds from 10 other starts, and found 12 paths, repeats included. 4 of the lowest paths were then tried in DFT. The record gives one that runs downhill from the gas if there is one, and otherwise the lowest, preferring those without side reactions. Each saddle has a negative curvature in DFT, and was followed down on both sides. A lower path, or another reaction altogether, may exist. Any barrier between the gas and the path's start wasn't searched for in DFT.", "zero_point_terms": "They are harmonic, from the vibrations of 8 atoms at and around the reacting bonds, with all the others held. Each is for r²SCAN+rVV10's own states, and needn't suit a method whose value is between others.", "warnings": "The optimiser's points go through the program's interface for dynamics, which can warn of a trajectory's energy whenever the search jumps to an unrelated structure. A real change of electronic state at a given structure shows against its single point, and is then listed as a doubt."}, "known_errors": ["This sort of step hasn't been checked against measurements. Where 17 of our saddles' energies from the gas were set against experiments, mostly for small molecules on silicon and metals, r²SCAN+rVV10 was off by 0.38 eV on average (70% of their mean size), and too low in 16. On the same structures the error was 0.30 eV (55%) in rev-vdW-DF2, 0.28 eV (51%) in RPBE.", "In 94 random steps of this kind, a second search with two to four times the tries found a path more than 0.1 eV lower, or one with no barrier, in 6, where barriers averaged 1.0 eV. Six slower ones hadn't ended, and neither search can find a mechanism that wasn't among its routes.", "On our structures, mostly of non-metals, VASP's single points repeated 133 of r²SCAN+rVV10's barriers to 0.008 eV on average (1% of their mean size), and 159 reaction energies to 0.012 eV (1%). A finer k-mesh moved such values by under 0.01 eV on average (under 1%), and by 0.17 eV at most.", "Energies are electronic ones, extrapolated to no smearing, with no zero-point, thermal or entropy terms and no spin–orbit coupling. They hold for this slab and coverage, and the slab's size wasn't varied for this case."], "doubts": ["Some of these results are doubtful; see the notes after them."], "reacting_bonds": {"site_and_mechanism": "the Si atom enters the C–H bond", "bonds_to_form": ["Si148–C144", "Si148–H146"], "bonds_to_break": ["C144–H146"]}, "outcome": "One saddle was found on the path.", "values": [{"quantity": "barrier", "definition": "The energy of the saddle less that of the path's start.", "eV": {"r²SCAN+rVV10": 0.57, "HSE06-D3(BJ)": 0.7, "rev-vdW-DF2": 0.6, "RPBE": 0.67, "ωB97M-V": 0.88}, "agreement": "The slab's 4 methods with dispersion span 0.31 eV, or 54% of r²SCAN+rVV10's value.", "zero_point_term_to_add_eV": {"r²SCAN+rVV10": -0.05}}, {"quantity": "saddle's energy from the gas", "definition": "The energy of the saddle less that of the reactants apart. It's negative where the saddle lies below the gas's level.", "eV": {"r²SCAN+rVV10": 0.18, "HSE06-D3(BJ)": 0.25, "rev-vdW-DF2": 0.25, "RPBE": 0.68, "ωB97M-V": 0.58}, "agreement": "The slab's 4 methods with dispersion agree on the sign, and span 0.40 eV, or 222% of r²SCAN+rVV10's value. RPBE, without dispersion, has the same sign as r²SCAN+rVV10.", "zero_point_term_to_add_eV": {"r²SCAN+rVV10": 0.02}}, {"quantity": "reverse barrier", "definition": "The energy of the saddle less that of the path's end.", "eV": {"r²SCAN+rVV10": 2.94, "HSE06-D3(BJ)": 3.02, "rev-vdW-DF2": 2.75, "RPBE": 2.77, "ωB97M-V": 3.14}, "agreement": "The slab's 4 methods with dispersion span 0.39 eV, or 13% of r²SCAN+rVV10's value.", "zero_point_term_to_add_eV": {"r²SCAN+rVV10": -0.09}}, {"quantity": "adsorption energy", "definition": "The energy of the path's start less that of the reactants apart. It's negative where the gas binds, before it reacts. Only places near the reacting sites were searched.", "eV": {"r²SCAN+rVV10": -0.39, "HSE06-D3(BJ)": -0.46, "rev-vdW-DF2": -0.35, "RPBE": 0.0, "ωB97M-V": -0.3}, "agreement": "The slab's 4 methods with dispersion agree on the sign, and span 0.16 eV, or 41% of r²SCAN+rVV10's value.", "zero_point_term_to_add_eV": {"r²SCAN+rVV10": 0.08}}, {"quantity": "reaction energy", "definition": "The energy of the path's end less that of the reactants apart. It's negative where the step releases energy. The product is the minimum in which this path ends, and may not be the lowest.", "eV": {"r²SCAN+rVV10": -2.76, "HSE06-D3(BJ)": -2.77, "rev-vdW-DF2": -2.5, "RPBE": -2.09, "ωB97M-V": -2.56}, "agreement": "The slab's 4 methods with dispersion agree on the sign, and span 0.27 eV, or 10% of r²SCAN+rVV10's value. RPBE, without dispersion, has the same sign as r²SCAN+rVV10.", "zero_point_term_to_add_eV": {"r²SCAN+rVV10": 0.11}}], "rate_constants": {"about": "log₁₀ of rates in s⁻¹ over one saddle at one site, by harmonic transition-state theory. Each takes its method's energies, and r²SCAN+rVV10's quantum vibrations of the atoms that the zero-point terms cover, with those under 50 cm⁻¹ raised to that. The spread is that of the methods with dispersion. It isn't the whole error, since tunnelling, other paths, anharmonic motion and the other atoms' entropy are left out. None is given where a barrier is too low for the theory, or from a molecule that the method binds by under 3kT. They haven't been checked against measurements, and aren't rates of growth or etching.", "tables": [{"of": "From the gas over the saddle. It's for a free site and an ideal gas at 1 Torr, and holds while adsorbed molecules mostly desorb again. None is given where they would mostly fill the site.", "rates": [{"celsius": 1100, "log10_per_second": {"r²SCAN+rVV10": 1.7, "HSE06-D3(BJ)": 1.5, "rev-vdW-DF2": 1.5, "RPBE": -0.1, "ωB97M-V": 0.3}, "spread_in_decades": 1.4}, {"celsius": 1350, "log10_per_second": {"r²SCAN+rVV10": 2.0, "HSE06-D3(BJ)": 1.8, "rev-vdW-DF2": 1.7, "RPBE": 0.4, "ωB97M-V": 0.7}, "spread_in_decades": 1.3}, {"celsius": 1600, "log10_per_second": {"r²SCAN+rVV10": 2.2, "HSE06-D3(BJ)": 2.0, "rev-vdW-DF2": 2.0, "RPBE": 0.8, "ωB97M-V": 1.1}, "spread_in_decades": 1.1}]}, {"of": "From the path's start over the saddle. The molecule can desorb instead, so this doesn't rank gases by how readily they react.", "rates": [{"celsius": 1100, "log10_per_second": {"r²SCAN+rVV10": null, "HSE06-D3(BJ)": 10.1, "rev-vdW-DF2": null, "RPBE": null, "ωB97M-V": null}}]}, {"of": "Backwards from the path's end over the saddle.", "rates": [{"celsius": 1100, "log10_per_second": {"r²SCAN+rVV10": 3.1, "HSE06-D3(BJ)": 2.8, "rev-vdW-DF2": 3.8, "RPBE": 3.7, "ωB97M-V": 2.4}, "spread_in_decades": 1.4}, {"celsius": 1350, "log10_per_second": {"r²SCAN+rVV10": 4.8, "HSE06-D3(BJ)": 4.5, "rev-vdW-DF2": 5.4, "RPBE": 5.3, "ωB97M-V": 4.1}, "spread_in_decades": 1.3}, {"celsius": 1600, "log10_per_second": {"r²SCAN+rVV10": 6.0, "HSE06-D3(BJ)": 5.8, "rev-vdW-DF2": 6.5, "RPBE": 6.4, "ωB97M-V": 5.4}, "spread_in_decades": 1.1}]}]}, "states": {"about": "All of these are r²SCAN+rVV10's, unless a key names another method. An atom's number is its place in the cell, and a bonded neighbour is any atom within about 1.3 times the sum of the covalent radii, which at a saddle can be a mere contact. Energies count from the surface before the step, with any arriving gas far away. An imaginary wavenumber is from DFT's curvature along a direction that the optimiser's model gave, so its size is a lower limit. Stiff vibrations are the harmonic ones above 1300 cm⁻¹, of the atoms around the reacting bonds alone. Bader's charges are left out where their basins were doubtful, and on a slab with covalent bonds between like atoms, where their signs can mislead. Löwdin's are on another scale, and are too positive by the electrons that their orbitals miss, as their mean shows. A slab's gap and edges are those of the whole thin slab at its k-points, surface states and underside included, so they aren't the material's own. Those points omit Γ, so they can overstate even the slab's gap, and serve only to compare states. Where a molecule has no bound empty level, its LUMO is a state of its box. The dipole is the whole cell's, and is positive where its positive end is on top.", "in_order": [{"state": "the surface before the step", "is": "a minimum", "lengths_Å": {"C144–H146": 1.09}, "stiff_vibrations_per_cm": [1443, 1458, 3034, 3109, 3126], "bonded_neighbours_Å": {"C144": "H147 1.09, H145 1.09, H146 1.09, Si11 1.88", "H146": "C144 1.09"}, "loewdin_charges_e": {"C144": -0.75, "H146": 0.22, "mean of all atoms": 0.04}, "gap_eV": {"r²SCAN+rVV10": 2.49, "HSE06-D3(BJ)": 3.04}, "band_edges_from_the_vacuum_eV": {"r²SCAN+rVV10": {"highest_filled": -5.4, "lowest_empty": -2.91}, "HSE06-D3(BJ)": {"highest_filled": -5.73, "lowest_empty": -2.69}}, "dipole_e_Å": 0.22}, {"state": "the arriving gas", "is": "a molecule of SiH₂", "stiff_vibrations_per_cm": [2040, 2044], "bonded_neighbours_Å": {"Si148": "H150 1.52, H149 1.52"}, "loewdin_charges_e": {"Si148": 0.29, "mean of all atoms": 0.05}, "homo_lumo_gap_eV": {"r²SCAN+rVV10": 2.58, "HSE06-D3(BJ)": 3.01}}, {"state": "the path's start", "is": "a minimum", "energy_eV": -0.39, "lengths_Å": {"Si148–C144": 2.72, "Si148–H146": 1.92, "C144–H146": 1.13}, "stiff_vibrations_per_cm": [1413, 1474, 2032, 2047, 2528, 3084, 3147], "bonded_neighbours_Å": {"C144": "H145 1.09, H147 1.09, H146 1.13, Si11 1.89", "H146": "C144 1.13", "Si148": "H149 1.52, H150 1.52"}, "loewdin_charges_e": {"C144": -0.68, "H146": 0.16, "Si148": 0.21, "mean of all atoms": 0.04}, "gap_eV": {"r²SCAN+rVV10": 2.49, "HSE06-D3(BJ)": 3.04}, "dipole_e_Å": 0.01}, {"state": "the saddle", "is": "a saddle", "energy_eV": 0.18, "lengths_Å": {"Si148–C144": 2.31, "Si148–H146": 1.51, "C144–H146": 1.54}, "angles_deg": {"H146–C144–Si148": 40, "C144–H146–Si148": 98}, "imaginary_wavenumber_per_cm": 1129, "stiff_vibrations_per_cm": [1383, 2140, 2189, 2199, 3085, 3157], "bonded_neighbours_Å": {"C144": "H147 1.09, H145 1.09, Si11 1.87, Si148 2.31", "H146": "Si148 1.51", "Si148": "H150 1.49, H149 1.49, H146 1.51, C144 2.31"}, "loewdin_charges_e": {"C144": -0.66, "H146": 0.08, "Si148": 0.29, "mean of all atoms": 0.04}, "gap_eV": {"r²SCAN+rVV10": 2.42, "HSE06-D3(BJ)": 2.94}, "dipole_e_Å": 0.11}, {"state": "the path's end", "is": "a minimum", "energy_eV": -2.76, "lengths_Å": {"Si148–C144": 1.87, "Si148–H146": 1.49, "C144–H146": 2.76}, "stiff_vibrations_per_cm": [1379, 2208, 2211, 2211, 3041, 3093], "bonded_neighbours_Å": {"C144": "H145 1.09, H147 1.09, Si148 1.87, Si11 1.88", "H146": "Si148 1.49", "Si148": "H146 1.49, H149 1.49, H150 1.49, C144 1.87"}, "loewdin_charges_e": {"C144": -0.85, "H146": -0.1, "Si148": 0.72, "mean of all atoms": 0.04}, "gap_eV": {"r²SCAN+rVV10": 2.5, "HSE06-D3(BJ)": 3.04}, "dipole_e_Å": 0.14}]}, "structures": {"about": "Positions in Å of the reacting groups and the atoms that hold them, with the vacuum along +z. The slab is periodic in its plane, so two bonded atoms may be printed a cell apart. The minima and saddles are r²SCAN+rVV10's.", "the path's start": "Si11 6.53 6.14 13.81; C144 5.86 6.08 15.58; H145 5.12 5.32 15.78; H146 6.75 5.74 16.21; H147 5.48 7.04 15.91; Si148 7.54 6.81 17.60; H149 6.28 7.49 18.12; H150 7.81 7.92 16.59", "the saddle": "Si11 6.52 6.15 13.82; C144 5.80 6.14 15.55; H145 5.18 5.28 15.78; H146 6.91 5.44 16.36; H147 5.23 7.04 15.79; Si148 7.32 6.61 17.22; H149 6.20 7.11 18.06; H150 7.78 7.74 16.37", "the path's end": "Si11 6.53 6.15 13.84; C144 5.81 6.14 15.58; H145 5.15 5.27 15.69; H146 7.96 4.88 16.77; H147 5.19 7.02 15.73; Si148 7.09 6.07 16.94; H149 6.43 6.00 18.27; H150 7.95 7.28 16.90"}, "notes_on_the_results": {"doubts": ["The single point of the arriving gas has a force of 0.24 eV/Å, where the run that made its structure had 0.01."]}, "run_times": ["relaxations with the learned potential PET-MAD and D3(BJ) (147 atoms): 44 s on 8 vCPUs (AMD EPYC).", "search for the step's paths with the learned potential PET-MAD and D3(BJ) (150 atoms): 3,331 s on 16 vCPUs (AMD EPYC).", "r²SCAN+rVV10 relaxation in our DFT code, with the learned potential PET-MAD choosing the steps, 4 runs (147 to 150 atoms): 55 to 321 s each on 16 vCPUs (AMD EPYC, Intel Xeon).", "r²SCAN+rVV10 single point in our DFT code, with a search for lower electronic states, 7 runs (147 to 150 atoms): 120 to 480 s each on 16 vCPUs (AMD EPYC, AMD EPYC 9755, Intel Xeon, Intel Xeon 6975P-C).", "r²SCAN+rVV10 relaxation of a molecule in our DFT code, with the learned potential PET-MAD choosing the steps (3 atoms): 16 s on 8 vCPUs (AMD EPYC).", "r²SCAN+rVV10 single point of a molecule in our DFT code, with a search for lower electronic states (3 atoms): 55 s on 8 vCPUs (AMD EPYC).", "r²SCAN+rVV10 search for saddles and their ends in our DFT code, with the learned potential PET-MAD choosing the steps (150 atoms): 2,111 s on 16 vCPUs (Intel Xeon).", "rev-vdW-DF2 single point of a molecule in our DFT code, with a search for lower electronic states (3 atoms): 14 s on 8 vCPUs (AMD EPYC).", "RPBE single point of a molecule in our DFT code, with a search for lower electronic states (3 atoms): 8 s on 8 vCPUs (AMD EPYC).", "HSE06-D3(BJ) single point of a molecule in our DFT code, with a search for lower electronic states (3 atoms): 20 s on 8 vCPUs (AMD EPYC).", "ωB97M-V single point of a molecule in our DFT code, with a search for lower electronic states (3 atoms): 45 s on 8 vCPUs (AMD EPYC).", "rev-vdW-DF2 single point in our DFT code, with a search for lower electronic states (147 atoms): 295 s on 16 vCPUs (Intel Xeon).", "RPBE single point in our DFT code, with a search for lower electronic states (147 atoms): 53 s on 16 vCPUs (AMD EPYC).", "HSE06-D3(BJ) single point in our DFT code, with a search for lower electronic states (147 atoms): 23 s on one H100.", "ωB97M-V single point in our DFT code, with a search for lower electronic states (147 atoms): 71 s on one H100.", "rev-vdW-DF2 single points on 3 structures in our DFT code, with a search for lower electronic states (150 atoms): 226 s on 16 vCPUs (AMD EPYC).", "RPBE single points on 3 structures in our DFT code, with a search for lower electronic states (150 atoms): 655 s on 16 vCPUs (Intel Xeon).", "HSE06-D3(BJ) single points on 3 structures in our DFT code, with a search for lower electronic states (150 atoms): 63 s on one H100.", "ωB97M-V single points on 3 structures in our DFT code, with a search for lower electronic states (150 atoms): 221 s on one H100.", "r²SCAN+rVV10 force constants by finite differences in our DFT code, 4 runs (147 to 150 atoms): 476 to 1,493 s each on 16 vCPUs (AMD EPYC, Intel Xeon).", "r²SCAN+rVV10 force constants by finite differences in our DFT code (3 atoms): 43 s on 8 vCPUs (AMD EPYC)."]}